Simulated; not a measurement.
{"material": "amorphous La₂Si₂O₇", "defect": "C in place of Si", "method": "These results are calculated by density functional theory, in the hybrid HSE06 unless a key names another functional. The film is modelled by 6 periodic cells, with no surface, which were chosen from 8 for a low energy, a wide gap and few dangling bonds. First the learned potential PET-MAD-S 1.6 quenched them from the melt at about 70 K/ps, with springs to keep hot anions from pairing. r²SCAN then aged each by keeping whichever of over 100 local disturbances lowered it, and r²SCAN+rVV10 relaxed it to zero stress. Plain r²SCAN then relaxed its atoms once more. Each site is a random Si atom of a cell. The film only relaxes about the defect, and isn't melted or annealed with it, so an impurity that was there during growth may be bonded otherwise. Our plane-wave PAW DFT code relaxed each charge at fixed volume and spin, first in r²SCAN (500 eV) from distorted starts and from the neighbouring charges' structures, and then in HSE06 (450 eV) from the best of those, at Γ. Spin–orbit coupling and zero-point motion are left out. Charged cells have Kumagai and Oba's correction, and vertical levels that of Gake et al., both in our own code, with the film's dielectric constants from perturbation theory in r²SCAN, at Γ in one to three of its cells.", "known_error": "In our tests, mostly on vacancies, H and main-group guests in oxides and nitrides, a site's thermodynamic level in HSE06 moved by 0.05 eV in VASP at the same structures (root mean square), by 0.2 in a cell four times as large, and by 0.2 with 60% more starts, which moved a mean of six sites by 0.1. Most hardly moved, and a few by 1 eV or more. Those starts moved HSE06's vertical levels by 0.4 eV, and formation energies in both HSE06 and r²SCAN by 0.2, apart from two sites in Si₃N₄. Where we compared them, HSE06's gaps of such cells lay from about 1.5 eV under measured ones (SiO₂ and AlN) to about 1 over (Nb₂O₅), so whether a level near an edge is in a real film's gap isn't settled.", "check_against_measurements": "In HSE06, eleven vertical levels in amorphous oxides were 0.9 eV from measured absorption, photoemission and detrapping energies (root mean square), which misses our bar of 0.6, though an absorption also has the attraction that these leave out. The error in a change was 1.2 eV, against 2.1 for predicting none. HSE06's thermodynamic levels in two silicate glasses failed against redox potentials in melts: under 80% of pairs were in order, and changes were worse than predicting none. A melt compensates each charge and these cells don't, and the errors follow the defect's charge, by about 1 eV for each unit.", "definitions": "A level is the Fermi level at which two relaxed charges are equal in energy, whatever barrier lies between them. A vertical level keeps the atoms of its first charge, and has no attraction between electron and hole. Each method's edges are its own highest filled and lowest empty levels of the same cell with nothing added. They can be tail states, and they and the film's own traps can lie on the miscoordinated atoms that a fast quench leaves. U is the level at which a charge gains an electron less that at which it loses one. It is given only at sites where every carrier is on or beside the defect, and the spin on the C changes in both steps with no bond between anions made or broken, so its mean needn't be the difference of the mean levels. A carrier counts as spread if under about half of it lies in a sphere of 15 atoms' volume. So small a cell can't hold a shallow, hydrogen-like state. A state with no unpaired electron is spin-restricted. Each method has its own state of each charge, which is the lowest that it found, except that one with a spread carrier has to be 0.7 eV lower to count, and one with a carrier trapped elsewhere 0.5 eV. Charges that weren't tried can be lower, as the film itself can trap further carriers. A bond is any contact within 0.45 Å of the covalent radii's sum that no third atom bridges at over 80°. Formation energies have the Fermi level at the method's own valence edge, and exchange atoms with graphite and Si. They leave out what the glass itself gained, where undoing the defect shows a gain. If the C held all the change, its formal valence would be the charge plus 4. An atom's spin or share is that in its Voronoi cell.", "charges_tried": ["+1", "0", "−1", "−2"], "site": "6 of 6", "place_angstrom": [1.53, 5.15, 11.66], "bonds_of_the_Si_that_was_there_in_r2scan": "O at 1.60, O at 1.63, O at 1.64, O at 1.64 Å", "the_host_cells_atoms_by_number_of_bonds_in_r2scan": {"La": {"6": 3, "7": 9, "8": 8}, "O": {"2": 5, "3": 45, "4": 20}, "Si": {"4": 20}}, "structure_before_relaxing_made_from_the_r2scan_host": {"lattice_angstrom": [[11.977, -0.311, 0.285], [-0.309, 11.547, -0.32], [0.277, -0.315, 11.584]], "positions_angstrom": {"La1": [6.48, 7.74, 9.42], "La2": [6.66, 2.02, 5.07], "La3": [6.73, 9.96, 1.28], "La4": [5.47, 8.17, 4.59], "La5": [9.79, 0.38, -0.18], "La6": [0.75, 9.2, 0.28], "La7": [9.28, 1.43, 8.03], "La8": [9.36, 7.27, 3.29], "La9": [0.95, -0.21, 9.03], "La10": [10.35, 4.17, 1.32], "La11": [0.18, 10.12, 3.99], "La12": [3.38, 5.8, 7.99], "La13": [4.55, 1.27, 8.06], "La14": [1.19, 6.81, 2.99], "La15": [9.71, 8.81, 7.21], "La16": [10.14, 1.26, 3.69], "La17": [2.3, 3.26, 2.92], "La18": [10.43, 4.46, 5.61], "La19": [10.85, 5.68, 9.47], "La20": [4.13, 1.22, 0.53], "O21": [10.9, 0.72, 9.35], "O22": [4.3, 6.11, 5.93], "O23": [7.11, 6.42, 4.7], "O24": [6.88, 0.84, 7.22], "O25": [5.88, 3.31, 6.88], "O26": [1.76, 9.28, 9.64], "O27": [8.2, 0.31, 10.0], "O28": [4.76, 9.42, 2.6], "O29": [12.27, -0.19, 2.82], "O30": [6.24, 9.87, 10.7], "O31": [9.47, 3.77, 10.65], "O32": [1.03, 2.46, 6.84], "O33": [11.06, 7.54, 11.03], "O34": [10.6, 5.21, 3.43], "O35": [10.61, 9.65, 9.42], "O36": [6.36, 10.16, 8.28], "O37": [7.37, 7.7, 7.06], "O38": [9.0, 10.79, 2.36], "O39": [4.6, 4.47, 3.8], "O40": [3.07, 10.6, 7.9], "O41": [2.05, 1.42, 4.75], "O42": [12.03, 2.73, 4.66], "O43": [4.12, 8.09, 8.87], "O44": [1.0, 4.77, 1.53], "O45": [1.9, 1.77, 1.2], "O46": [6.54, 0.85, 1.4], "O47": [1.96, 8.95, 2.43], "O48": [4.11, 1.54, 3.18], "O49": [1.06, 5.03, 7.97], "O50": [8.48, 10.72, 6.93], "O51": [2.17, 5.01, 4.57], "O52": [11.52, 7.1, 7.72], "O53": [6.55, 3.22, 2.64], "O54": [7.26, 5.24, 10.86], "O55": [7.47, 9.0, 3.43], "O56": [11.27, 1.8, 1.48], "O57": [9.02, 2.71, 5.3], "O58": [3.42, 3.42, 8.47], "O59": [4.2, 3.59, 1.38], "O60": [4.5, 0.99, 5.71], "O61": [8.79, 9.69, -0.13], "O62": [8.8, 2.25, 1.72], "O63": [9.44, 6.7, 5.76], "O64": [9.03, 7.57, 9.39], "O65": [5.59, 0.6, 10.04], "O66": [7.43, 3.43, 8.99], "O67": [1.95, 6.67, 11.94], "O68": [12.51, -0.58, 11.76], "O69": [2.17, 8.09, 7.31], "O70": [0.2, 9.83, 6.65], "O71": [2.98, 1.52, 10.12], "O72": [0.68, 7.87, 5.06], "O73": [5.75, 5.52, 8.5], "O74": [10.85, 3.44, 7.93], "O75": [9.69, 9.52, 4.64], "O76": [3.6, 6.93, 3.56], "O77": [2.86, 10.77, 3.8], "O78": [0.92, 2.81, 9.33], "O79": [5.92, 5.64, 1.75], "O80": [5.99, 10.03, 5.71], "O81": [2.6, 4.29, 10.76], "O82": [3.07, 10.71, 0.98], "O83": [12.04, 4.78, 11.23], "O84": [7.89, 5.05, 6.98], "O85": [8.52, 6.01, 1.39], "O86": [11.41, 8.09, 2.69], "O87": [8.15, 0.09, 4.7], "O88": [11.52, 0.4, 5.7], "O89": [6.63, 7.78, 0.38], "O90": [7.19, 2.75, 11.6], "Si91": [0.62, 1.9, 5.38], "Si92": [2.9, 9.1, 8.48], "Si93": [7.22, 2.29, 1.43], "Si94": [6.64, 4.35, 7.83], "Si95": [7.87, 3.77, 10.53], "Si96": [0.68, 8.25, 6.63], "Si97": [6.78, -0.47, 9.98], "Si98": [7.84, 6.48, 6.12], "Si99": [3.25, 9.93, 2.38], "Si100": [8.46, 10.24, 3.81], "Si101": [5.3, 4.27, 2.32], "Si102": [7.05, 6.28, 0.76], "Si103": [0.5, 1.01, 1.19], "Si104": [9.93, 8.52, 10.4], "Si105": [0.46, 3.54, 7.94], "Si106": [3.66, 5.65, 4.53], "Si107": [6.85, 10.77, 6.81], "Si108": [3.55, 0.76, 4.46], "Si109": [2.51, 3.01, 9.75], "C110": [1.53, 5.15, 11.66]}}, "gap_in_hse06_ev": 5.77, "gap_in_r2scan_ev": 4.46, "levels": [{"charges": "+1/0", "above_valence_edge_in_hse06_ev": 1.53, "below_conduction_edge_in_hse06_ev": 4.24, "above_valence_edge_in_r2scan_ev": 0.8, "notes_on_hse06": ["Here a carrier lies mainly on the film's atoms beyond the defect's first neighbours at charge +1, in a trap that the film has anyway or that the defect made."]}, {"charges": "0/−1", "above_valence_edge_in_hse06_ev": 5.62, "below_conduction_edge_in_hse06_ev": 0.15, "above_valence_edge_in_r2scan_ev": 4.53}, {"charges": "−1/−2", "above_valence_edge_in_hse06_ev": 3.06, "below_conduction_edge_in_hse06_ev": 2.7, "above_valence_edge_in_r2scan_ev": 2.2}, {"charges": "0/−2", "above_valence_edge_in_hse06_ev": 4.34, "below_conduction_edge_in_hse06_ev": 1.43, "above_valence_edge_in_r2scan_ev": 3.36}], "vertical_levels": [{"from_charge": "−1", "to_charge": "0", "above_valence_edge_in_hse06_ev": 2.52, "below_conduction_edge_in_hse06_ev": 3.25}, {"from_charge": "−1", "to_charge": "−2", "above_valence_edge_in_hse06_ev": 6.04, "below_conduction_edge_in_hse06_ev": -0.27, "notes_on_hse06": ["Here it lies within the conduction band."]}, {"from_charge": "−2", "to_charge": "−1", "above_valence_edge_in_hse06_ev": 0.96, "below_conduction_edge_in_hse06_ev": 4.8}], "u_by_charge_in_hse06_ev": {"−1": -2.55}, "states_in_hse06": [{"charge": "+1", "unpaired_electrons": 1, "carriers": "some trapped elsewhere in the film", "lowest_of_the_charges_tried_at_fermi_levels": "below 1.53 eV", "formation_energy_in_r2scan_ev": 4.63, "correction_included_in_hse06_ev": 0.09, "bonds_of_the_added_C": "O at 1.25, O at 1.27, O at 1.31 Å", "atoms_with_most_spin": [{"atom": "O38", "spin": 0.67, "from_the_added_atom_angstrom": 6.8, "bonds": "Si at 1.84, La at 2.48, La at 2.63, La at 3.18 Å"}, {"atom": "O87", "spin": 0.32, "from_the_added_atom_angstrom": 8.0, "bonds": "Si at 1.68, La at 2.47, La at 2.49 Å"}], "other_minima": [{"uncorrected_energy_over_this_in_hse06_ev": 0.28, "unpaired_electrons": 1}, {"uncorrected_energy_over_this_in_hse06_ev": 0.93, "unpaired_electrons": 1, "carriers": "on or beside the defect"}], "unpaired_electrons_tried_in_either_method": [1], "starts": {"HSE06": 4, "r²SCAN": 14}, "largest_force_ev_per_angstrom": 0.043, "relaxed_positions_of_atoms_that_moved_over_0.15_angstrom": {"La2": [6.47, 2.1, 4.98], "La3": [6.39, 9.95, 1.33], "La4": [5.48, 8.09, 4.81], "La5": [9.68, 0.25, -0.18], "La6": [0.48, 9.29, 0.35], "La7": [9.34, 1.64, 8.21], "La10": [10.12, 4.21, 1.32], "La14": [1.52, 7.02, 3.07], "La16": [10.15, 1.15, 3.82], "La17": [1.94, 3.43, 2.14], "La18": [10.25, 4.39, 5.54], "La19": [10.97, 5.69, 9.37], "O21": [10.88, 0.75, 9.5], "O22": [4.09, 5.89, 5.93], "O24": [6.88, 0.82, 7.03], "O26": [1.82, 9.35, 9.82], "O28": [4.7, 9.51, 3.17], "O29": [11.97, -0.56, 2.66], "O30": [6.44, 9.8, 10.56], "O31": [9.5, 3.98, 10.51], "O32": [1.26, 2.72, 6.63], "O34": [10.1, 5.08, 3.38], "O36": [6.55, 10.17, 8.09], "O38": [8.61, 10.83, 2.43], "O39": [4.96, 4.37, 3.9], "O41": [2.25, 1.98, 4.32], "O42": [11.93, 2.93, 4.58], "O44": [0.5, 5.33, 1.53], "O45": [2.06, 1.16, 1.44], "O46": [6.65, 0.83, 1.12], "O47": [2.09, 9.12, 2.23], "O48": [4.71, 1.42, 3.32], "O50": [8.81, 11.03, 7.0], "O51": [2.35, 4.93, 3.99], "O53": [6.76, 3.15, 2.55], "O55": [7.36, 8.84, 3.32], "O56": [11.62, 1.91, 1.81], "O57": [9.01, 2.56, 5.31], "O58": [3.47, 3.49, 8.93], "O59": [4.29, 3.44, 1.49], "O60": [4.25, 1.04, 5.8], "O61": [8.86, 9.55, 0.04], "O62": [8.95, 2.11, 1.57], "O65": [5.59, 0.47, 9.95], "O67": [1.69, 6.61, 11.9], "O69": [2.06, 8.07, 7.51], "O71": [2.85, 1.22, 9.97], "O72": [0.92, 7.98, 5.1], "O74": [10.98, 3.47, 7.84], "O75": [9.57, 9.67, 4.6], "O76": [3.91, 6.86, 3.57], "O77": [2.63, 11.08, 3.63], "O78": [0.95, 2.75, 9.19], "O80": [7.05, 9.91, 5.5], "O81": [2.33, 3.41, 11.43], "O82": [3.89, 10.67, 1.08], "O83": [12.11, 4.93, 11.33], "O85": [8.46, 6.13, 1.32], "O87": [7.93, 0.2, 4.31], "O88": [11.96, 0.53, 5.46], "O89": [6.41, 7.78, 0.41], "O90": [7.37, 2.84, 11.57], "Si91": [0.84, 2.2, 5.14], "Si93": [7.36, 2.23, 1.31], "Si95": [7.9, 3.91, 10.47], "Si99": [3.37, 10.1, 2.49], "Si100": [8.08, 10.13, 4.06], "Si101": [5.43, 4.13, 2.35], "Si103": [0.49, 0.85, 1.28], "Si105": [0.6, 3.59, 7.84], "Si106": [3.82, 5.46, 4.41], "Si107": [7.21, 10.9, 6.78], "Si108": [3.58, 1.0, 4.35], "Si109": [2.42, 2.81, 9.97], "C110": [0.91, 5.63, 11.97]}}, {"charge": "0", "unpaired_electrons": 0, "lowest_of_the_charges_tried_at_fermi_levels": "above 1.53 eV and below 4.34 eV", "formation_energy_in_r2scan_ev": 5.43, "bonds_of_the_added_C": "O at 1.25, O at 1.26, O at 1.31 Å", "other_minima": [{"uncorrected_energy_over_this_in_hse06_ev": 0.25, "unpaired_electrons": 0}, {"uncorrected_energy_over_this_in_hse06_ev": 0.56, "unpaired_electrons": 0}], "unpaired_electrons_tried_in_either_method": [0], "starts": {"HSE06": 3, "r²SCAN": 14}, "largest_force_ev_per_angstrom": 0.042, "relaxed_positions_of_atoms_that_moved_over_0.15_angstrom": {"La2": [6.52, 1.91, 5.07], "La3": [6.41, 9.97, 1.34], "La4": [5.52, 8.15, 4.77], "La5": [9.68, 0.18, -0.15], "La6": [0.44, 9.26, 0.36], "La10": [10.1, 4.28, 1.32], "La14": [1.53, 7.01, 3.07], "La17": [1.91, 3.42, 2.18], "La18": [10.25, 4.4, 5.59], "La19": [10.97, 5.66, 9.36], "O22": [4.05, 5.86, 5.98], "O26": [1.76, 9.27, 9.83], "O28": [4.72, 9.42, 3.01], "O29": [12.12, -0.62, 2.63], "O31": [9.5, 4.05, 10.56], "O32": [1.23, 2.62, 6.68], "O34": [10.1, 5.06, 3.42], "O38": [8.88, 10.89, 2.23], "O39": [4.97, 4.4, 3.95], "O41": [2.22, 1.92, 4.34], "O42": [11.94, 2.94, 4.63], "O44": [0.49, 5.33, 1.52], "O45": [2.08, 1.2, 1.42], "O46": [6.69, 0.86, 1.17], "O47": [2.08, 9.12, 2.2], "O48": [4.74, 1.38, 3.39], "O51": [2.34, 4.89, 4.02], "O53": [6.77, 3.16, 2.58], "O56": [11.65, 1.88, 1.83], "O58": [3.44, 3.48, 8.95], "O59": [4.28, 3.45, 1.57], "O60": [4.2, 1.05, 5.87], "O61": [8.7, 9.5, -0.11], "O62": [8.98, 2.18, 1.56], "O67": [1.72, 6.59, 11.89], "O69": [2.1, 8.06, 7.5], "O71": [2.83, 1.21, 10.01], "O72": [0.94, 7.96, 5.09], "O75": [9.72, 9.65, 4.5], "O76": [3.86, 6.85, 3.62], "O77": [2.69, 11.03, 3.66], "O81": [2.34, 3.41, 11.46], "O82": [3.85, 10.73, 1.06], "O83": [12.14, 4.91, 11.31], "O85": [8.43, 6.15, 1.35], "O86": [11.5, 7.96, 2.74], "O88": [11.9, 0.51, 5.45], "O89": [6.38, 7.78, 0.43], "O90": [7.37, 2.85, 11.56], "Si91": [0.82, 2.15, 5.17], "Si92": [2.87, 9.06, 8.64], "Si93": [7.38, 2.27, 1.32], "Si95": [7.91, 3.93, 10.47], "Si99": [3.37, 10.08, 2.45], "Si101": [5.44, 4.14, 2.42], "Si103": [0.53, 0.83, 1.27], "Si104": [9.85, 8.38, 10.4], "Si106": [3.8, 5.46, 4.45], "Si108": [3.59, 0.96, 4.4], "Si109": [2.4, 2.79, 10.01], "C110": [0.93, 5.61, 11.95]}}, {"charge": "−1", "unpaired_electrons": 1, "carriers": "on or beside the defect", "formation_energy_in_r2scan_ev": 9.96, "correction_included_in_hse06_ev": 0.19, "bonds_of_the_added_C": "O at 1.30, O at 1.34, O at 1.42 Å", "atoms_with_most_spin": [{"atom": "C110", "spin": 0.51}, {"atom": "O67", "spin": 0.14, "from_the_added_atom_angstrom": 1.3, "bonds": "C at 1.30, La at 2.50, La at 2.79 Å"}], "other_minima": [{"uncorrected_energy_over_this_in_hse06_ev": 0.13, "unpaired_electrons": 1}], "unpaired_electrons_tried_in_either_method": [1], "starts": {"HSE06": 2, "r²SCAN": 20}, "largest_force_ev_per_angstrom": 0.044, "relaxed_positions_of_atoms_that_moved_over_0.15_angstrom": {"La2": [6.55, 1.92, 5.09], "La9": [0.85, -0.25, 8.92], "La10": [10.68, 4.14, 1.39], "La11": [0.15, 9.98, 3.88], "La14": [1.3, 6.73, 2.91], "La18": [10.3, 4.39, 5.66], "La19": [11.04, 5.71, 9.47], "O29": [12.44, -0.67, 2.5], "O31": [9.58, 3.95, 10.64], "O32": [0.92, 2.19, 6.9], "O34": [10.29, 5.03, 3.5], "O42": [11.94, 2.74, 4.79], "O44": [0.79, 4.69, 1.94], "O45": [1.97, 1.63, 1.31], "O47": [2.06, 8.89, 2.28], "O48": [4.32, 1.5, 3.29], "O49": [1.03, 4.92, 7.77], "O56": [11.34, 1.63, 1.63], "O57": [8.91, 2.59, 5.42], "O60": [4.39, 0.91, 5.81], "O67": [1.87, 6.57, 11.72], "O68": [12.55, -0.5, 11.59], "O71": [3.17, 1.9, 10.33], "O81": [2.53, 4.7, 10.54], "O83": [12.28, 4.81, 11.23], "O85": [8.52, 6.2, 1.37], "O86": [11.44, 7.92, 2.68], "O88": [11.61, 0.28, 5.43], "O90": [7.34, 2.83, 11.6], "Si95": [7.99, 3.89, 10.54], "Si103": [0.58, 0.86, 1.16], "Si109": [2.51, 3.23, 9.75], "C110": [1.53, 5.65, 10.86]}}, {"charge": "−2", "unpaired_electrons": 0, "carriers": "on or beside the defect", "lowest_of_the_charges_tried_at_fermi_levels": "above 4.34 eV", "formation_energy_in_r2scan_ev": 12.15, "correction_included_in_hse06_ev": 0.54, "bonds_of_the_added_C": "O at 1.28, O at 1.29, La at 3.20 Å", "other_minima": [{"uncorrected_energy_over_this_in_hse06_ev": 1.25, "unpaired_electrons": 0}], "unpaired_electrons_tried_in_either_method": [0, 2], "starts": {"HSE06": 2, "r²SCAN": 30}, "largest_force_ev_per_angstrom": 0.04, "relaxed_positions_of_atoms_that_moved_over_0.15_angstrom": {"La3": [6.47, 9.97, 1.35], "La4": [5.48, 8.14, 4.8], "La6": [0.46, 9.16, 0.33], "La10": [10.47, 4.53, 1.38], "La13": [4.41, 1.26, 8.13], "La14": [1.53, 6.81, 2.96], "La16": [10.09, 1.45, 3.76], "La17": [1.94, 3.38, 2.22], "La19": [11.37, 5.52, 9.45], "La20": [4.4, 1.31, 0.68], "O22": [4.23, 5.96, 5.94], "O25": [5.81, 3.27, 7.04], "O28": [4.78, 9.35, 2.98], "O29": [12.43, -0.88, 2.5], "O31": [9.68, 4.1, 10.58], "O32": [1.09, 2.16, 6.82], "O33": [10.96, 7.39, 10.95], "O34": [9.89, 4.98, 3.54], "O38": [9.18, 10.94, 2.39], "O39": [5.14, 4.41, 3.98], "O41": [2.19, 1.77, 4.4], "O42": [11.94, 2.87, 4.85], "O44": [0.43, 5.0, 2.06], "O45": [2.21, 1.14, 1.31], "O46": [6.92, 0.9, 1.2], "O47": [2.15, 9.01, 2.18], "O48": [4.7, 1.4, 3.35], "O49": [1.19, 4.86, 7.32], "O51": [2.5, 4.77, 4.1], "O53": [6.88, 3.16, 2.58], "O54": [7.34, 5.37, 10.84], "O56": [11.77, 1.68, 1.97], "O57": [8.97, 2.6, 5.56], "O58": [3.44, 3.47, 8.92], "O59": [4.41, 3.54, 1.57], "O60": [4.27, 1.04, 5.84], "O62": [9.16, 2.33, 1.54], "O64": [8.86, 7.64, 9.34], "O66": [7.61, 3.55, 8.97], "O67": [1.79, 6.59, 11.99], "O70": [0.11, 9.71, 6.61], "O71": [2.56, 1.25, 9.72], "O72": [0.85, 7.8, 5.05], "O74": [10.92, 3.35, 7.83], "O76": [3.91, 6.79, 3.54], "O77": [2.77, 10.94, 3.67], "O78": [0.83, 3.19, 9.29], "O79": [6.1, 5.56, 1.75], "O81": [2.4, 3.29, 11.46], "O82": [3.95, 10.71, 1.1], "O83": [13.63, 5.7, 10.19], "O85": [8.56, 6.31, 1.33], "O86": [11.46, 7.88, 2.73], "O88": [11.81, 0.35, 5.28], "O89": [6.42, 7.81, 0.41], "O90": [7.52, 2.88, 11.55], "Si91": [0.77, 1.95, 5.21], "Si93": [7.57, 2.35, 1.32], "Si95": [8.09, 3.98, 10.49], "Si99": [3.41, 9.99, 2.43], "Si101": [5.58, 4.19, 2.43], "Si103": [0.67, 0.7, 1.24], "Si105": [0.56, 3.45, 7.7], "Si106": [3.92, 5.45, 4.44], "Si108": [3.6, 0.9, 4.39], "Si109": [2.33, 2.85, 9.95], "C110": [1.15, 5.95, 11.09]}}]}